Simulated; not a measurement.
{"formula": "BeAlF5", "space_group": "C2/c", "property": "relaxed structure and formation energy", "method": {"name": "r²SCAN", "program": "dft", "known_error": "On oxides and halides in our tests, it missed measured formation enthalpies by 0.07 eV per atom and volumes by 1% on average. Its competing phases and elements may have used any of our builds. Put on one zero, their energies agreed within 0.13 meV per atom in nine of ten, but about one magnetic run in fifty ended in another state."}, "notes": ["A learned potential took the relaxation's first steps, and DFT finished it. No distortion of lower symmetry was looked for, except any that an order of spins or orbitals brings, so the crystal may be unstable against one.", "The hull is built from a list of measured and predicted phases of these elements, in the same method. Most of those were relaxed by a learned potential and then loosely by DFT, which in a few left the potential's cell as it was.", "A label such as F1 counts that element's sites, in the structure's order.", "The formation energy is relative to hcp Be, fcc Al and F₂ molecules.", "Our list of phases has no other structure of this formula, so none was compared.", "The gap of a halide in r²SCAN is typically 25 to 35% too narrow, by our tests."], "structure": {"cell": {"a": 7.047, "b": 7.027, "c": 6.957, "beta": 119.69}, "sites": [["Be", "4e", 0, 0.3775, 0.25], ["Al", "4a", 0, 0, 0], ["F", "4e", 0, 0.931, 0.25], ["F", "8f", -0.0044, 0.2474, 0.0669], ["F", "8f", 0.2058, 0.5038, 0.3508]], "relaxed_in": "r²SCAN", "before_relaxation": {"source": "a calculated one from the Alexandria database", "space_group": "C2/c", "cell": {"a": 7.054, "b": 7.326, "c": 7.037, "beta": 118.89}, "sites": [["Be", "4e", 0, 0.3656, 0.25], ["Al", "4a", 0, 0, 0], ["F", "4e", 0, 0.9325, 0.25], ["F", "8f", 0.0124, 0.2397, 0.0757], ["F", "8f", 0.205, 0.4889, 0.3598]]}}, "values": {"formation_energy_eV_per_atom": -3.708, "energy_above_hull_meV_per_atom": 5, "cohesive_energy_eV_per_atom": 5.39, "band_gap_eV": 9.21, "gap_is_direct": false, "least_direct_gap_eV": 9.26, "density_g_per_cm3": 2.91, "volume_Å3_per_atom": 10.69, "magnetic_order": "none", "dimensions_of_bonding": 3, "is_polar": false, "nearest_neighbours_Å": {"Be–F": 1.54, "Al–F": 1.8}, "neighbours": {"Be": "4 F (2 at 1.54 and 2 at 1.56 Å) [BeF₄ tetrahedron]", "Al": "6 F (4 at 1.80 and 2 at 1.81 Å) [AlF₆ octahedron]", "F1": "2 Al at 1.81 Å (149° apart)", "F2": "1 Be at 1.56 Å and 1 Al at 1.80 Å", "F3": "1 Be at 1.54 Å and 1 Al at 1.80 Å"}, "shortest_distances_of_other_pairs_Å": {"Be–Al": 3.17, "Al–Al": 3.48, "Be–Be": 3.88}, "lowest_mixture_of_other_formulas": [{"formula": "AlF3", "space_group": "R-3c", "share_of_atoms": 0.571, "formation_energy_eV_per_atom": -3.87, "structure_is_from": "the Materials Project"}, {"formula": "BeF2", "space_group": "P3_121", "share_of_atoms": 0.429, "formation_energy_eV_per_atom": -3.503, "structure_is_from": "the Materials Project"}], "energy_above_that_mixture_meV_per_atom": 5}, "notes_on_the_results": {"notes": ["Through its 4 F, Be shares corners with 4 Al. Through its 6 F, Al shares corners with 4 Be and 2 Al (Al–F–Al 149°).", "No moments survive from a start with parallel spins.", "The band gap is indirect, from the zone-boundary point k = (0.5, 0.5, 0) to Γ. The least direct gap lies at Γ. Here k is in the reciprocal axes of the conventional cell."]}, "run_times": {"relaxation_and_ground_state": ["The learned potential PET-MAD, first guess at the structure, which DFT may not use (14 atoms): 12 s on 4 vCPUs (AMD EPYC).", "r²SCAN single point, 2 runs (14 atoms): 12 s (64 k-points, spin-polarised) and 12 s (243 k-points) on 4 vCPUs (Intel Xeon).", "r²SCAN relaxation (14 atoms, 64 k-points, 6 steps): 10 s on 4 vCPUs (Intel Xeon).", "r²SCAN single point with band energies (14 atoms, 64 k-points, bands at 107 k-points): 5 s on 16 vCPUs (Intel Xeon).", "r²SCAN single point with band energies (14 atoms, 64 k-points, bands at 13 k-points): 8 s on 4 vCPUs (Intel Xeon).", "Together these used 4.9 vCPU-minutes."]}}